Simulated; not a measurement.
{"formula": "Pb3O2(OH)Cl", "space_group": "Pmc2_1", "property": "one free layer's structure and bands, and the energy to peel it off the crystal", "method": {"name": "r²SCAN+rVV10, with HSE06 for the gap that is marked so", "program": "dft", "known_error": "In our tests its exfoliation energies lay within the wide scatter of measurements for three crystals and 35% under the one measurement for a fourth, the gaps of 11 monolayers were on average a fifth narrower than tunnelling spectra give on a substrate (which itself narrows them), and the ionisation energies of three dichalcogenides were within 0.15 eV of the usual values on a substrate, so that with the narrow gaps their affinities came out 0.4 to 0.6 eV too large, while wide-gap BN's ionisation energy was 1.5 eV too small. Those tests were all without HSE06."}, "notes": ["The layers touch through hydrogen atoms and may be held by hydrogen bonds, which hold none of the crystals in our tests.", "X lies along the layer's a, and Y along its b.", "The layer's other figures leave out spin–orbit coupling.", "The shortest contact between the crystal's layers is H–Cl.", "The layer was relaxed with about 14 Å of vacuum between its images, keeping its symmetry, and wasn't tested for distortions or unstable vibrations. Its cell is converged to about 0.3% by its stress, with any steps made between relaxations in fixed cells.", "The space group and the ground state are the bulk crystal's, as are the sizes of the errors in the later notes, though their warnings about the method hold for the layer too.", "The remaining notes are on the crystal's structure and ground state.", "The gap in r²SCAN+rVV10 is typically 20 to 30% too narrow, by our tests.", "With spin–orbit coupling a gap in r²SCAN+rVV10 is usually too narrow, so it needn't be nearer the real one than the gap without."], "caution": "Some of these results are doubtful; see the notes after them.", "values": {"exfoliation_energy_meV_per_Å2": null, "exfoliation_energy_without_relaxing_the_layer_meV_per_Å2": 51.1, "layer_band_gap_eV": null, "layer_spacing_in_the_crystal_Å": 6.87, "shortest_contact_between_layers_Å": 2.21}, "structure": {"free_layer": {"layer_group_in_its_standard_setting": "pm2_1b", "cell": {"a": 5.776, "b": 15.157, "gamma": 90.0}, "columns": ["element", "x", "y", "height_Å"], "atoms": [["Pb", 0.0, 0.6291, -2.974], ["Pb", 0.5, 0.4634, -1.829], ["Pb", 0.5, 0.9237, -1.73], ["Pb", 0.5, 0.6839, -0.686], ["Pb", 0.0, 0.3148, -0.569], ["Pb", 0.0, 0.0435, -0.396], ["Pb", 0.0, 0.5435, 0.396], ["Pb", 0.0, 0.8148, 0.569], ["Pb", 0.5, 0.1839, 0.686], ["Pb", 0.5, 0.4237, 1.73], ["Pb", 0.5, 0.9634, 1.829], ["Pb", 0.0, 0.1291, 2.974], ["O", 0.0, 0.7591, -1.646], ["O", 0.248, 0.5834, -1.321], ["O", 0.752, 0.5834, -1.321], ["O", 0.5, 0.0741, -1.302], ["O", 0.2497, 0.9175, -0.063], ["O", 0.7503, 0.9175, -0.063], ["O", 0.2497, 0.4175, 0.063], ["O", 0.7503, 0.4175, 0.063], ["O", 0.5, 0.5742, 1.302], ["O", 0.248, 0.0834, 1.321], ["O", 0.752, 0.0834, 1.321], ["O", 0.0, 0.2591, 1.646], ["H", 0.0, 0.8062, -2.293], ["H", 0.5, 0.1063, -2.134], ["H", 0.5, 0.6063, 2.134], ["H", 0.0, 0.3062, 2.293], ["Cl", 0.5, 0.7211, -3.41], ["Cl", 0.0, 0.4214, -3.06], ["Cl", 0.0, 0.9214, 3.06], ["Cl", 0.5, 0.2211, 3.41]], "relaxed_in": "r²SCAN+rVV10"}, "bulk_crystal": {"cell": {"a": 5.791, "b": 6.87, "c": 15.079}, "sites": [["Pb", "2a", 0, 0.0354, 0], ["Pb", "2a", 0, 0.1255, 0.273], ["Pb", "2a", 0, 0.4296, 0.61], ["Pb", "2b", 0.5, 0.0854, 0.6407], ["Pb", "2b", 0.5, 0.2105, 0.8737], ["Pb", "2b", 0.5, 0.2949, 0.4278], ["O", "2a", 0, 0.2002, 0.7248], ["O", "2b", 0.5, 0.1646, 0.0289], ["O", "4c", 0.248, 0.0415, 0.3783], ["O", "4c", 0.2506, 0.2157, 0.5489], ["H", "2a", 0, 0.2797, 0.7785], ["H", "2b", 0.5, 0.2831, 0.0643], ["Cl", "2a", 0, 0.4716, 0.8959], ["Cl", "2b", 0.5, 0.4545, 0.1988]], "relaxed_in": "r²SCAN+rVV10", "starting_structure": "a measured one from the Crystallography Open Database"}}, "ground_state": {"method": "r²SCAN+rVV10", "program": "dft", "energy_above_hull_meV_per_atom": 0, "magnetic_order": "none"}, "notes_on_the_results": {"notes": ["As the free layer relaxes it breaks or forms bonds (Cl–Pb goes from 3.28 to 2.78 Å), so it's no longer the crystal's layer. So the relaxed layer's figures are unreliable, and none is given as a value. Its structure is given as its runs left it.", "The layer changes its shape when it's freed, with atoms moving by up to 0.6 Å.", "Where the edges lie is less sure than the gap, since other valleys may come close.", "In HSE06, by the DFT code, at the same positions and without spin–orbit coupling, the layer's gap is 3.63 eV, indirect by 0.16 eV. The crystal's gap in HSE06 is 3.06 eV.", "In the DFT code's r²SCAN+rVV10, the layer's gap is 2.94 eV with spin–orbit coupling and 3.08 eV without. The edges weren't searched for, so the gap with it may be narrower.", "The remaining notes are on the crystal's structure and ground state.", "The ground state's band edges weren't searched for again with spin–orbit coupling, so its gap with that may be too wide."]}, "run_times": {"this_property": ["r²SCAN+rVV10 single point, 5 runs (32 atoms): from 16 s (32 k-points) to 21 s (8 k-points, cell with vacuum) on 16 vCPUs (AMD EPYC), summing to 89 s.", "r²SCAN+rVV10 single point (32 atoms, 4 k-points, cell with vacuum): 66 s on 4 vCPUs (Intel Xeon).", "r²SCAN+rVV10 relaxation in a fixed cell, 4 runs (32 atoms, 8 k-points, cell with vacuum): from 34 s (8 steps) to 51 s (12 steps) on 16 vCPUs (AMD EPYC), summing to 2.8 min.", "r²SCAN+rVV10 single point with band energies, 4 runs (32 atoms, cell with vacuum): from 72 s (6 k-points, bands at 32 k-points) to 91 s (6 k-points, bands at 50 k-points) on 16 vCPUs (AMD EPYC), summing to 5.4 min.", "HSE06 single point with band energies, 2 runs (32 atoms, bands at 2 k-points): 39 s (18 k-points) and 71 s (4 k-points, cell with vacuum) on 32 vCPUs (AMD EPYC).", "r²SCAN+rVV10+SOC single point with band energies (32 atoms, 4 k-points, bands at 14 k-points, cell with vacuum): 1.7 min on 16 vCPUs (AMD EPYC).", "Together these used 4.1 vCPU-hours."]}}